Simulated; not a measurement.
{"formula": "Y6SiS5", "space_group": "C2/m", "property": "Bader charges", "method": {"name": "r²SCAN, with Bader's analysis of the density", "program": "our DFT code", "known_error": "In our tests on over 100 crystals, our DFT code's and VASP's mean charges of an element differed by 0.01 e in the median, and by about 0.3 e at most, in perchlorates, where our DFT code's match a calculation with all the electrons."}, "notes": ["A Bader charge is not an oxidation state: in a salt it's usually smaller, and in an alloy it also counts how the atoms share the space.", "Our own script averages the atoms' charges, and gives any maximum of the density on a bond between two like atoms of a non-metal or metalloid to those atoms.", "Electrons between the atoms, as in an electride, count as an atom's unless the density has a maximum there."], "values": {"mean_charges_e": {"Y": 1.75, "Si": -2.26, "S": -1.64}, "mean_basin_volumes_Å3": {"Y": 15.4, "Si": 31.9, "S": 27.6}}, "structure": {"cell": {"a": 6.848, "b": 11.868, "c": 6.848, "beta": 109.44}, "sites": [["Y", "4i", 0.2467, 0, 0.7535], ["Y", "8j", 0.2466, 0.1644, 0.2472], ["Si", "2a", 0, 0, 0], ["S", "2d", 0, 0.5, 0.5], ["S", "4g", 0, 0.3333, 0], ["S", "4h", 0, 0.1679, 0.5]], "relaxed_in": "r²SCAN", "starting_structure": "a calculated one from the Alexandria database"}, "ground_state": {"method": "r²SCAN", "program": "our DFT code", "energy_above_hull_meV_per_atom": 0, "magnetic_order": "none"}, "run_times": {"this_property": ["Our DFT code, r²SCAN single point with Bader charges (12 atoms, 360 k-points): 12 s on 16 vCPUs (AMD EPYC)."]}}